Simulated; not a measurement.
{"formula": "BaAg2CuV2O8", "space_group": "P-1", "property": "electronic permittivity and Born charges", "method": {"name": "HSE06 perturbation theory, with the ions held, on the structure from r²SCAN, in its magnetic order", "program": "dft", "known_error": "In our tests of HSE06 on 15 magnetic insulators, beside four in which it gave no value or didn't finish, the electronic permittivity was typically 6% from the measured one, and no crystal's mean error was much over 10%, except in two compounds of Eu, whose values were 20 and 51% too high."}, "notes": ["The indices and the reflectance, at normal incidence, hold well below the gap and above the vibrations, and the polarisability is by Clausius and Mossotti's relation. A single permittivity is a mean over directions, and the single index and the reflectance follow from the mean electronic permittivity. The principal indices are listed lowest first, and the birefringence is their spread.", "Tensors have x along a and y in the plane of a and b, and a Born tensor is that of the atom at its site's listed position, with a row for each direction of the field. An element's sites are numbered in the structure's order.", "The structure's stability wasn't tested in HSE06.", "The remaining notes are on the crystal's structure and ground state.", "r²SCAN binds monovalent Cu in oxides too weakly against divalent Cu and the metal, by about 0.1 eV for each Cu atom in our test against measurement. So it makes Cu₂O unstable against CuO and Cu, though the real one is stable.", "r²SCAN can choose the wrong magnetic order, or give one to a crystal that really has none."], "caution": "Some of these results are doubtful; see the notes after them.", "structure": {"cell": {"a": 5.396, "b": 5.629, "c": 14.25, "alpha": 95.94, "beta": 90.85, "gamma": 117.09}, "sites": [["Ag", "2i", 0.2887, 0.5939, 0.0906], ["Ag", "2i", 0.3328, 0.6789, 0.5906], ["Ba", "2i", 0.0527, 0.0715, 0.7521], ["Cu", "1a", 0, 0, 0], ["Cu", "1b", 0, 0, 0.5], ["V", "2i", 0.3344, 0.6741, 0.3723], ["V", "2i", 0.3713, 0.7428, 0.875], ["O", "2i", 0.0746, 0.7512, 0.4153], ["O", "2i", 0.1831, 0.4551, 0.9242], ["O", "2i", 0.2586, 0.3542, 0.3902], ["O", "2i", 0.2811, 0.992, 0.9171], ["O", "2i", 0.2692, 0.1498, 0.1071], ["O", "2i", 0.2848, 0.6697, 0.7583], ["O", "2i", 0.3344, 0.0931, 0.5786], ["O", "2i", 0.3484, 0.7085, 0.2558]], "relaxed_in": "r²SCAN", "starting_structure": "a calculated one from the Materials Project"}, "values": {"electronic_permittivity": 4.23, "refractive_index": 2.06, "principal_refractive_indices": [2.026, 2.069, 2.076], "birefringence": 0.05, "reflectance_below_the_gap": 0.12, "electronic_polarisability_Å3_per_formula_unit": 23.7, "electronic_permittivity_tensor": [[4.3, -0.01, 0.01], [-0.01, 4.1, -0.01], [0.01, -0.01, 4.29]], "born_charges_e": [{"site": "Ag1", "mean": 1.34, "tensor": [[1.26, -0.1, 0.03], [0.13, 1.3, -0.08], [0.01, 0.05, 1.45]]}, {"site": "Ag2", "mean": 1.32, "tensor": [[1.33, 0.15, 0.04], [-0.2, 1.33, -0.13], [-0.01, -0.09, 1.3]]}, {"site": "Ba", "mean": 2.82, "tensor": [[2.86, -0.04, -0.05], [-0.02, 2.88, -0.02], [0.04, -0.15, 2.72]]}, {"site": "Cu1", "mean": 2.45, "tensor": [[3.04, 0.42, 0.23], [-0.13, 1.86, 0.51], [-0.12, 0.12, 2.47]]}, {"site": "Cu2", "mean": 2.6, "tensor": [[3.1, -0.52, -0.02], [0.22, 2.23, 0.29], [0.13, 0.46, 2.47]]}, {"site": "V1", "mean": 4.11, "tensor": [[4.1, 0.02, -0.06], [0.11, 4.2, -0.13], [-0.06, -0.14, 4.04]]}, {"site": "V2", "mean": 3.99, "tensor": [[4.23, -0.03, -0.16], [0, 4.02, 0.04], [0.18, -0.06, 3.73]]}, {"site": "O1", "mean": -2.17, "tensor": [[-3.43, 0.52, 0.84], [0.39, -1.37, -0.2], [0.85, -0.32, -1.7]]}, {"site": "O2", "mean": -1.95, "tensor": [[-1.3, -0.39, 0.18], [-0.4, -2.91, 0.78], [0.16, 0.8, -1.64]]}, {"site": "O3", "mean": -2.02, "tensor": [[-1.4, 0.66, -0.16], [0.57, -3.47, 0.28], [-0.12, 0.32, -1.19]]}, {"site": "O4", "mean": -2.05, "tensor": [[-2.45, 1.0, 0.64], [1.06, -2.22, -0.53], [0.66, -0.4, -1.47]]}, {"site": "O5", "mean": -2.17, "tensor": [[-3.61, -0.78, -0.48], [-0.65, -1.56, -0.11], [-0.57, -0.13, -1.34]]}, {"site": "O6", "mean": -1.82, "tensor": [[-1.01, 0.04, -0.26], [0.06, -1.07, -0.25], [-0.4, -0.17, -3.38]]}, {"site": "O7", "mean": -2.09, "tensor": [[-2.45, -0.96, -0.68], [-1.04, -2.16, -0.53], [-0.74, -0.6, -1.66]]}, {"site": "O8", "mean": -1.85, "tensor": [[-1.21, -0.04, 0.02], [-0.06, -1.01, 0.5], [0.02, 0.59, -3.34]]}]}, "ground_state": {"method": "r²SCAN", "program": "dft", "energy_above_hull_meV_per_atom": 13, "magnetic_order": "antiferromagnetic"}, "notes_on_the_results": {"notes": ["Where the gap without exact exchange is narrow or closed, as it is here, HSE06's electronic permittivity can be far off.", "The remaining notes are on the crystal's structure and ground state.", "Without a U, the gap in r²SCAN of a compound with moments on an open d shell can be several times too narrow."]}, "run_times": {"this_property": ["HSE06 single point (56 atoms, 12 k-points, spin-polarised): 2.5 min on 16 vCPUs (AMD EPYC).", "HSE06 DFPT permittivity and Born charges with their ground state (56 atoms, 12 k-points, further k-points of its own for the field's response, spin-polarised): 46 min on 32 vCPUs (Intel Xeon).", "Together these used 25 vCPU-hours."]}}